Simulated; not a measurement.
{"formula": "V3Fe2Al2", "space_group": "R-3m", "property": "orbital make-up of the electronic states", "method": {"name": "r²SCAN, with Löwdin's projections of the states", "program": "our DFT code", "known_error": "In our tests on 61 crystals, our DFT code and VASP agreed within 0.05 eV on a centre and 1 point on a share nine times in ten, but another choice of orbitals often changes a share by 10 to 60% of itself, and typically moves a centre by 0.1 eV, or by 0.3 for an early metal's d and 0.7 for a metal's p."}, "notes": ["Our DFT code projects the states on free atoms' orbitals, made orthogonal by Löwdin's method, and our own script averages over energy, so counts and shares are approximate.", "A shell's centre is the mean energy of the middle 80% of its filled states, over all its element's atoms, and its marks are the means around their 10% and 90% points. Its count includes its share of the bonds, so a formally empty shell has one too.", "Energies are from the Fermi level, and states are counted down to −12 eV, or −17 for V 3d and Al 3p. A shell may have gaps between its marks, so its centre is a mean and needn't be a level. Weight in a distant band can pull a mark far out, and the centre too.", "Densities of states are of both spins, and are converged to about 5%, except beside narrow peaks and in dips. Those at the Fermi level are averaged over about 0.1 eV, so beside a steep edge they take in its tail.", "The rest of the states lies in shells that aren't named, such as most elements' outer s, or in no orbital, as between the atoms. Most metals' empty p shells aren't projected on, so their neighbours' counts and shares take in part of that weight.", "The remaining notes are on the crystal's structure and ground state.", "r²SCAN puts the magnetic metals Cr, Fe and Co too low in energy beside many of their compounds, so one that has been made can seem unstable, most of all where that element is among its competing phases.", "r²SCAN can give a metal moments that are too large, or that the real one lacks, and can choose the wrong order."], "values": {"filled_shells": {"V 3d": {"electrons_per_atom": 4.0, "centre_eV": -2.01, "lower_mark_eV": -4.2, "upper_mark_eV": -0.7}, "Fe 3d": {"electrons_per_atom": 6.9, "centre_eV": -2.45, "lower_mark_eV": -4.0, "upper_mark_eV": -0.9}, "Al 3p": {"electrons_per_atom": 2.6, "centre_eV": -3.54, "lower_mark_eV": -6.3, "upper_mark_eV": -1.3}}, "states_at_the_fermi_level_per_eV_per_atom": 0.42, "mean_states_per_eV_per_atom_in_ranges_from_the_fermi_level": {"−1.5 to 0 eV": 0.81, "−0.3 to 0 eV": 0.25, "0 to 0.3 eV": 0.85, "0 to 1.5 eV": 0.99}, "shares_at_the_fermi_level_percent": {"V 3d": 46, "Fe 3d": 37, "Al 3p": 11, "the rest": 5}, "states_at_the_fermi_level_per_eV_per_atom_of_its_element": {"V 3d": 0.46, "Fe 3d": 0.54, "Al 3p": 0.17}}, "structure": {"cell": {"a": 4.182, "c": 17.776}, "sites": [["V", "3a", 0, 0, 0], ["V", "6c", 0, 0, 0.1504], ["Fe", "6c", 0, 0, 0.284], ["Al", "6c", 0, 0, 0.4236]], "relaxed_in": "r²SCAN", "starting_structure": "a calculated one from the Alexandria database"}, "ground_state": {"method": "r²SCAN", "program": "our DFT code", "energy_above_hull_meV_per_atom": 32, "magnetic_order": "antiferromagnetic"}, "notes_on_the_results": {"notes": ["Within 1.5 eV of the Fermi level the density of states, per eV and atom and averaged over about 0.1 eV, is highest (1.50) at +1.15 eV. It stays above half of that from +0.73 to +1.48 eV. Within 1.5 eV of the Fermi level it is lowest (0.23) at −0.20 eV."]}, "run_times": {"this_property": ["Our DFT code, r²SCAN single point with density of states (14 atoms, 10×10×10 k-mesh, 18×18×18 k-mesh for the density of states, spin-polarised): 76 s on 16 vCPUs (AMD EPYC)."]}}